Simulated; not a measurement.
{"series": "Ions by the loss of OH from Ga(OH)X, in the gas", "what_changes": "the ligand X", "about": "These values are gathered from the members' own records, and the series may have further members that aren't given here. A pair of members is compared in the methods that have both. The methods disagree on it if two put it in opposite orders, each by more than any stated margin, and it's otherwise too close to tell if one is within that margin. Signs are counted likewise. A percentage is null where the mean size is within the margin. Agreement between methods doesn't show that they're right.", "quantities": [{"quantity": "the threshold at 0 K of dissociative attachment, with the electron on what is lost, in eV", "methods_and_checks": ["A threshold is the least energy that an electron has to bring for the parts at rest, with no barrier or resonance calculated, and a negative one means that the step gives out energy. Single points in PySCF, in a triple-zeta basis with diffuse functions (quadruple zeta for CCSD(T)), on ωB97X-D3(BJ) structures, with a shared spin–orbit shift and, unless the value is vertical, zero-point energy. A member may never have been made. Each ion has the lowest form that any start reached. Other isomers weren't searched for, and may lie lower. Thresholds of attachment aren't checked against measurements."], "members": [{"member": "e⁻ + GaH(OH) → GaH + OH⁻ (X = H)", "ωB97M-V": 1.14, "PBE0-D3(BJ)": 1.33, "r²SCAN-D4": 1.48, "B2GP-PLYP-D3(BJ)": 1.23, "CCSD(T)": 1.14}, {"member": "e⁻ + GaMe(OH) → GaMe + OH⁻ (X = Me)", "ωB97M-V": 1.13, "PBE0-D3(BJ)": 1.31, "r²SCAN-D4": 1.44, "B2GP-PLYP-D3(BJ)": 1.2, "CCSD(T)": 1.12}, {"member": "e⁻ + GaF(OH) → GaF + OH⁻ (X = F)", "ωB97M-V": 0.1, "PBE0-D3(BJ)": 0.31, "r²SCAN-D4": 0.42, "B2GP-PLYP-D3(BJ)": 0.19, "CCSD(T)": 0.13}, {"member": "e⁻ + GaCl(OH) → GaCl + OH⁻ (X = Cl)", "ωB97M-V": 0.27, "PBE0-D3(BJ)": 0.46, "r²SCAN-D4": 0.57, "B2GP-PLYP-D3(BJ)": 0.34, "CCSD(T)": 0.28}, {"member": "e⁻ + Ga(OH)2 → Ga(OH) + OH⁻ (X = OH, hydroxo)", "ωB97M-V": 0.35, "PBE0-D3(BJ)": 0.56, "r²SCAN-D4": 0.66, "B2GP-PLYP-D3(BJ)": 0.42, "CCSD(T)": 0.37}], "agreement": {"margin": 0.05, "all methods": {"on_each_member's_sign": {"agree": 5, "disagree": 0}, "on_each_pair's_order": {"agree": 9, "disagree": 0, "too_close_to_tell": 1}}, "PBE0-D3(BJ) against ωB97M-V": {"on_each_member's_sign": {"agree": 5, "disagree": 0}, "on_each_pair's_order": {"agree": 9, "disagree": 0, "too_close_to_tell": 1}, "mean_difference": 0.196, "mean_absolute_difference_as_percent_of_the_mean_size": 32.8, "mean_absolute_difference_in_changes_between_members_as_percent_of_their_mean_size": 2.7}, "r²SCAN-D4 against ωB97M-V": {"on_each_member's_sign": {"agree": 5, "disagree": 0}, "on_each_pair's_order": {"agree": 9, "disagree": 0, "too_close_to_tell": 1}, "mean_difference": 0.316, "mean_absolute_difference_as_percent_of_the_mean_size": 52.8, "mean_absolute_difference_in_changes_between_members_as_percent_of_their_mean_size": 3.1}, "B2GP-PLYP-D3(BJ) against ωB97M-V": {"on_each_member's_sign": {"agree": 5, "disagree": 0}, "on_each_pair's_order": {"agree": 9, "disagree": 0, "too_close_to_tell": 1}, "mean_difference": 0.078, "mean_absolute_difference_as_percent_of_the_mean_size": 13.0, "mean_absolute_difference_in_changes_between_members_as_percent_of_their_mean_size": 2.0}, "CCSD(T) against ωB97M-V": {"on_each_member's_sign": {"agree": 5, "disagree": 0}, "on_each_pair's_order": {"agree": 9, "disagree": 0, "too_close_to_tell": 1}, "mean_difference": 0.01, "mean_absolute_difference_as_percent_of_the_mean_size": 2.3, "mean_absolute_difference_in_changes_between_members_as_percent_of_their_mean_size": 3.4}}}, {"quantity": "the threshold at 0 K of dissociative ionisation, in eV", "methods_and_checks": ["A threshold is the least energy that an electron has to bring for the parts at rest, with no barrier or resonance calculated, and a negative one means that the step gives out energy. Single points in PySCF, in a triple-zeta basis with diffuse functions (quadruple zeta for CCSD(T)), on ωB97X-D3(BJ) structures, with a shared spin–orbit shift and, unless the value is vertical, zero-point energy. A member may never have been made. Each ion has the lowest form that any start reached. Other isomers weren't searched for, and may lie lower. The check that follows covers only the members that are marked as within it. On 16 measured thresholds of dissociative ionisation (of halomethanes, three hydrides and three carbonyls), ωB97M-V is off by a mean of 0.25 eV (2.1%), which passes the limit of 3% that was set beforehand, as do its trends."], "members": [{"member": "e⁻ + GaH(OH) → GaH⁺ + OH + 2 e⁻ (X = H)", "ωB97M-V": 11.3, "PBE0-D3(BJ)": 11.27, "r²SCAN-D4": 11.44, "B2GP-PLYP-D3(BJ)": 11.33, "CCSD(T)": 11.41}, {"member": "e⁻ + GaMe(OH) → GaMe⁺ + OH + 2 e⁻ (X = Me)", "ωB97M-V": 10.65, "PBE0-D3(BJ)": 10.61, "r²SCAN-D4": 10.77, "B2GP-PLYP-D3(BJ)": 10.7, "CCSD(T)": 10.79}, {"member": "e⁻ + GaF(OH) → GaF⁺ + OH + 2 e⁻ (X = F)", "ωB97M-V": 12.43, "PBE0-D3(BJ)": 12.38, "r²SCAN-D4": 12.51, "B2GP-PLYP-D3(BJ)": 12.44, "CCSD(T)": 12.52}, {"member": "e⁻ + GaCl(OH) → GaCl⁺ + OH + 2 e⁻ (X = Cl)", "ωB97M-V": 11.9, "PBE0-D3(BJ)": 11.85, "r²SCAN-D4": 12.02, "B2GP-PLYP-D3(BJ)": 11.92, "CCSD(T)": 12.0}, {"member": "e⁻ + Ga(OH)2 → Ga(OH)⁺ + OH + 2 e⁻ (X = OH, hydroxo)", "ωB97M-V": 11.68, "PBE0-D3(BJ)": 11.63, "r²SCAN-D4": 11.77, "B2GP-PLYP-D3(BJ)": 11.73, "CCSD(T)": 11.81}], "agreement": {"margin": 0.05, "all methods": {"on_each_member's_sign": {"agree": 5, "disagree": 0}, "on_each_pair's_order": {"agree": 10, "disagree": 0}}, "PBE0-D3(BJ) against ωB97M-V": {"on_each_member's_sign": {"agree": 5, "disagree": 0}, "on_each_pair's_order": {"agree": 10, "disagree": 0}, "mean_difference": -0.044, "mean_absolute_difference_as_percent_of_the_mean_size": 0.4, "mean_absolute_difference_in_changes_between_members_as_percent_of_their_mean_size": 1.2}, "r²SCAN-D4 against ωB97M-V": {"on_each_member's_sign": {"agree": 5, "disagree": 0}, "on_each_pair's_order": {"agree": 10, "disagree": 0}, "mean_difference": 0.11, "mean_absolute_difference_as_percent_of_the_mean_size": 0.9, "mean_absolute_difference_in_changes_between_members_as_percent_of_their_mean_size": 3.6}, "B2GP-PLYP-D3(BJ) against ωB97M-V": {"on_each_member's_sign": {"agree": 5, "disagree": 0}, "on_each_pair's_order": {"agree": 10, "disagree": 0}, "mean_difference": 0.032, "mean_absolute_difference_as_percent_of_the_mean_size": 0.3, "mean_absolute_difference_in_changes_between_members_as_percent_of_their_mean_size": 2.6}, "CCSD(T) against ωB97M-V": {"on_each_member's_sign": {"agree": 5, "disagree": 0}, "on_each_pair's_order": {"agree": 10, "disagree": 0}, "mean_difference": 0.114, "mean_absolute_difference_as_percent_of_the_mean_size": 1.0, "mean_absolute_difference_in_changes_between_members_as_percent_of_their_mean_size": 3.1}}}, {"quantity": "the threshold at 0 K of dissociative attachment, with the electron on what remains, in eV", "methods_and_checks": ["A threshold is the least energy that an electron has to bring for the parts at rest, with no barrier or resonance calculated, and a negative one means that the step gives out energy. Single points in PySCF, in a triple-zeta basis with diffuse functions (quadruple zeta for CCSD(T)), on ωB97X-D3(BJ) structures, with a shared spin–orbit shift and, unless the value is vertical, zero-point energy. A member may never have been made. Each ion has the lowest form that any start reached. Other isomers weren't searched for, and may lie lower. Thresholds of attachment aren't checked against measurements."], "members": [{"member": "e⁻ + GaH(OH) → GaH⁻ + OH (X = H)", "ωB97M-V": 2.8, "PBE0-D3(BJ)": 2.71, "r²SCAN-D4": 2.79, "B2GP-PLYP-D3(BJ)": 2.91, "CCSD(T)": 2.81}, {"member": "e⁻ + GaCl(OH) → GaCl⁻ + OH (X = Cl)", "ωB97M-V": 1.82, "PBE0-D3(BJ)": 1.77, "r²SCAN-D4": 1.86, "B2GP-PLYP-D3(BJ)": 1.91, "CCSD(T)": 1.88}], "agreement": {"margin": 0.05, "all methods": {"on_each_member's_sign": {"agree": 2, "disagree": 0}, "on_each_pair's_order": {"agree": 1, "disagree": 0}}, "PBE0-D3(BJ) against ωB97M-V": {"on_each_member's_sign": {"agree": 2, "disagree": 0}, "on_each_pair's_order": {"agree": 1, "disagree": 0}, "mean_difference": -0.07, "mean_absolute_difference_as_percent_of_the_mean_size": 3.0, "mean_absolute_difference_in_changes_between_members_as_percent_of_their_mean_size": 4.1}, "r²SCAN-D4 against ωB97M-V": {"on_each_member's_sign": {"agree": 2, "disagree": 0}, "on_each_pair's_order": {"agree": 1, "disagree": 0}, "mean_difference": 0.015, "mean_absolute_difference_as_percent_of_the_mean_size": 1.1, "mean_absolute_difference_in_changes_between_members_as_percent_of_their_mean_size": 5.1}, "B2GP-PLYP-D3(BJ) against ωB97M-V": {"on_each_member's_sign": {"agree": 2, "disagree": 0}, "on_each_pair's_order": {"agree": 1, "disagree": 0}, "mean_difference": 0.1, "mean_absolute_difference_as_percent_of_the_mean_size": 4.3, "mean_absolute_difference_in_changes_between_members_as_percent_of_their_mean_size": 2.0}, "CCSD(T) against ωB97M-V": {"on_each_member's_sign": {"agree": 2, "disagree": 0}, "on_each_pair's_order": {"agree": 1, "disagree": 0}, "mean_difference": 0.035, "mean_absolute_difference_as_percent_of_the_mean_size": 1.5, "mean_absolute_difference_in_changes_between_members_as_percent_of_their_mean_size": 5.1}}}]}